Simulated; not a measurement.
{"formula": "Cu2MnCl5", "space_group": "Cm", "property": "Bader charges", "method": {"name": "r²SCAN+U+rVV10 (U = 1.7 eV on Mn), with Bader's analysis of the density", "program": "our DFT code", "known_error": "In our tests on over 100 crystals, our DFT code's and VASP's mean charges of an element differed by 0.01 e in the median, and by about 0.3 e at most, in perchlorates, where our DFT code's match a calculation with all the electrons."}, "notes": ["Sites are numbered by element in the order of the structure's list, and are given only where an element's atoms differ by 0.05 e or more.", "A Bader charge is not an oxidation state: in a salt it's usually smaller, and in an alloy it also counts how the atoms share the space.", "Our own script averages the atoms' charges, and gives any maximum of the density on a bond between two like atoms of a non-metal or metalloid to those atoms.", "Electrons between the atoms, as in an electride, count as an atom's unless the density has a maximum there.", "The remaining notes are on the crystal's structure and ground state.", "r²SCAN binds monovalent Cu in halides too weakly against divalent Cu and the metal, by 0.3 to 0.5 eV for each Cu atom in our tests against measurement. So it makes the real CuCl, CuBr and CuI unstable, and halides with less Cu too stable.", "r²SCAN+U+rVV10 can choose the wrong magnetic order, or give one to a crystal that really has none."], "caution": "The crystal's structure or ground state is in some doubt; see the notes after the results.", "values": {"mean_charges_e": {"Cu": 0.87, "Mn": 1.42, "Cl": -0.63}, "charges_of_unlike_sites_e": {"Cl1": -0.7, "Cl2": -0.59, "Cl3": -0.6, "Cl4": -0.63}, "mean_basin_volumes_Å3": {"Cu": 13.2, "Mn": 11.8, "Cl": 28.3}}, "structure": {"cell": {"a": 10.159, "b": 7.816, "c": 5.901, "beta": 128.69}, "sites": [["Cu", "4b", 0, 0.2256, 0], ["Mn", "2a", 0.2031, 0, 0.613], ["Cl", "2a", 0.1726, 0, 0.9808], ["Cl", "2a", 0.517, 0, 0.8745], ["Cl", "2a", 0.9139, 0, 0.1437], ["Cl", "4b", 0.2287, 0.2919, 0.5105]], "relaxed_in": "r²SCAN+U+rVV10 (U = 1.7 eV on Mn)", "starting_structure": "a calculated one from the Alexandria database"}, "ground_state": {"method": "r²SCAN+U+rVV10", "program": "our DFT code", "energy_above_hull_meV_per_atom": 104, "magnetic_order": "antiferromagnetic", "kind_of_order_is_decided_in_this_method": false}, "notes_on_the_results": {"notes": ["The remaining notes are on the crystal's structure and ground state.", "The crystal's relaxation moved far from the starting structure.", "The magnetic order is undecided, since the lowest states are too close to rank with confidence.", "The crystal comes out as a metal with its U, which suits insulators: a U favours moments, and an order of charges or orbitals that would open a gap can be missed."]}, "run_times": {"this_property": ["Our DFT code, r²SCAN+U+rVV10 single point with Bader charges (16 atoms, 120 k-points, spin-polarised): 69 s on 16 vCPUs (Intel Xeon)."]}}